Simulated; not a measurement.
{"what": "the O 1s and Zn 2p XPS lines at a defect", "defect": "interstitial H", "place": "0.6 Å into the amorphous SiO₂ from interface 2, amorphous InGaZnO₄ over amorphous SiO₂", "stack": "amorphous SiO₂ on amorphous InGaZnO₄", "series": ["XPS lines: interstitial H in a stack of amorphous SiO₂ on amorphous InGaZnO₄, by its depth at interface 2, amorphous InGaZnO₄ over amorphous SiO₂"], "model": "The clean cell has 245 atoms and is 11.0 × 11.0 Å in the plane. It repeats 14 Å of amorphous InGaZnO₄ and 12 Å of amorphous SiO₂, with no vacuum. The periodic stack has 14 Å of amorphous InGaZnO₄ and 12 Å of amorphous SiO₂, with two abrupt interfaces and no hydrogen. Both glasses were melted and quenched together, with walls to keep their cations from mixing, on the learned potential NEP89, and then annealed on the learned potential PET-MAD, while a restraint kept the layers from polarising along the normal. This one was chosen from 8 that r²SCAN relaxed, by their energies, gaps, built-in fields and odd coordinations. r²SCAN aged it by keeping whichever of 644 local disturbances lowered it, and relaxed its atoms and its period at a fixed area. The disorder of so small a cell leaves a built-in field of about 0.6 V/nm in the amorphous SiO₂, in r²SCAN. It is one model of many possible local structures.", "method": "XPS binding energies by ΔSCF in VASP 6.6.1, with plane waves to 420 eV and PAW potentials, in the screened hybrid HSE06, the meta-GGA r²SCAN and the GGA PBEsol, each self-consistent. A binding energy is the total energy with one core electron taken from one atom, less the ground state's, with the atoms held. The valence electrons relax about the hole. The hole is spherical and has no spin, and the other core electrons are frozen, so there are no multiplets, spin–orbit splittings, satellites or widths. The structures were relaxed beforehand in our DFT code's HSE06. The runs have the one k-point (¼, ¼, ¼). The electron leaves the cell, and the hole's periodic images are removed by this study's own solution of Komsa and Pasquarello's model, with the layers' calculated optical permittivities. That leaves a lone hole at its nearest interface, with the thick layer on each side going on for ever, and with any layer of under 8.5 Å between them as it is. No layer has free carriers. The defect has the lowest form that a search found near its site, from starts that were built by rule or proposed by learned potentials. It's named as it was built, and its bonds show what it became. Only a few of the added and near atoms have a hole. Most near ones were picked for a bond to an added atom or for the largest change of their potential in our DFT code, so they aren't typical. Each charge has the spin that a search for lower electronic states found in our DFT code, and keeps it with the hole. Of the charges that stayed at the defect, those given are up to three that HSE06 has lowest as the Fermi level crosses the upper half of the gap of amorphous InGaZnO₄, with the one at its top, and the neutral one of a bare O vacancy. None under −4 was tried, and those over +4 only for some impurities and added protons. The defect's own images are removed by that model too, with static permittivities, and its cell is lined up with the clean stack at the far atoms. The PAW files are Ga_d, H, In_d, O, Si_GW and Zn. VASP's warning from BRMIX comes once, as a charged cell's run starts from neutral atoms' densities, and is harmless there. Where mixing didn't settle, a run went on by direct minimisation, and any error from FEXCP is that first try's.", "known_errors": "Against measurements, this study's HSE06 values (r²SCAN's at metals) were off on average by 0.32 eV (28.4%) in 55 shifts of atoms at interfaces or defects (with the right sign in 50 of the 51 of 0.3 eV or more), 0.33 eV (12.1%) in 16 shifts between layers (with the right sign in 16 of the 16 of 0.3 eV or more) and 0.42 eV (42% of a typical shift of 1 eV) in 38 lines counted from another element's or from a metal's Fermi level. Our marks are 25% with nine right signs in ten for each of the first two groups, and 0.5 eV for the third. By those, the first misses. Without GeO₂'s values, whose miss led us to change Ge's PAW file, the first group was 0.29 eV (26.6%) off, and the first misses. 49 more measured values have no calculated one. A measured peak's assignment to a bonding is itself often inferred, and some were measured on another shell, as Ga's and Ge's 3d. Of the shifts in the first two groups, O's 12 were 0.50 eV (32.1%) off. As a test of the frozen core, HSE06's shifts between gas molecules were set against all-electron ΔSCF in PySCF: O 1s was, on average over 15 shifts, 0.02 eV (1%) off; Zn 2p was, on average over 2 shifts, 0.07 eV (5%) too small. In r²SCAN, a cell of twice the area moved six shifts in three clean stacks by up to 0.04 eV (4% of a shift of 1 eV), and a 4 × 4 mesh of k-points by up to 0.01. A shift between two layers includes this model's interface dipole. Its error can only be judged from the band offsets, which have the functional's own error too. In our DFT code's HSE06 its barrier for holes from amorphous InGaZnO₄ into amorphous SiO₂, as a mean over its interfaces, is 0.81 eV (51%) under one laboratory's measurement. Over this study's defects the size checks average 0.02, 0.03 and 0.07 eV at charges 0, ±1 and ±2 (about 9, 3 and 6% of the initial-state changes), though far-reaching forms have none. At ±3 and ±4, where few have one, the correction for the defect's images averages 0.4 eV (25%). No higher charge has one, so those are the least sure. ", "conventions": "A shift is positive where the binding energy is higher, and counts from a layer's mean line in the clean stack: O 1s and Zn 2p from that of the amorphous InGaZnO₄. A mean line is that of the layer's regular inner atoms, with their mean initial state and the mean screening of up to three of them. A shift's initial-state part is that of the core's Kohn–Sham level in the ground state, and its final-state part is the rest, which comes from how the hole is screened. Each binding energy is calculated as a difference from the same line in a gas, and put on an absolute scale by the measured O 1s at 539.9 eV in H₂O (as given in Huang, J. Chem. Theory Comput., 20, 7990, 2024) and Zn 2p₃/₂ at 1029.1 eV in Zn (as given in J. Chem. Phys., 68, 696, 1978). A shift uses no measured value. The valence edge of amorphous InGaZnO₄ is its bulk's, at the layer's middle in the clean stack, in each functional's own bands, and a crystal's includes spin–orbit coupling. Its distance from this cell's last filled level is our DFT code's, with r²SCAN's for PBEsol. A measurement from the Fermi level is higher by that level's height over the edge. An IAO charge is an atom's charge in our DFT code's intrinsic atomic orbitals, in HSE06, without the hole. Atoms keep their numbers in the clean stack. A depth counts from the plane that divides two layers, which an interface's own atoms can lie on either side of. Interface 1 is amorphous InGaZnO₄ under amorphous SiO₂. Interface 2 is amorphous InGaZnO₄ over amorphous SiO₂. Added atoms follow the last. A change is an atom's binding energy with the defect, less its own in the clean stack. Places in Å count from the defect's centre, with z across the layers. A size check is what a cell of twice the area, relaxed again, would add to a line's initial-state part, going by the potential at that atom in our DFT code's HSE06. The values don't include it.", "mean_lines_of_the_clean_stack": [{"line": "Zn 2p", "layer": "amorphous InGaZnO₄", "inner_atoms": 12, "of_which_a_hole_counts_in_the_mean": 3, "shift_eV": "the zero", "Zn 2p₃/₂ binding energy from the valence edge of amorphous InGaZnO₄, eV": {"HSE06": 1019.2, "r²SCAN": 1019.91, "PBEsol": 1020.07}, "standard_deviation_of_their_initial_state_shifts_in_PBEsol_eV": 0.22, "slope_of_the_layer's_initial_state_shifts_along_z_in_PBEsol_eV_per_nm": -0.1, "part of the line that is screening by the other layers, in the continuum model, eV": 0.05}, {"line": "O 1s", "layer": "amorphous InGaZnO₄", "inner_atoms": 48, "of_which_a_hole_counts_in_the_mean": 3, "shift_eV": "the zero", "O 1s binding energy from the valence edge of amorphous InGaZnO₄, eV": {"HSE06": 527.8, "r²SCAN": 528.65, "PBEsol": 529.04}, "standard_deviation_of_their_initial_state_shifts_in_PBEsol_eV": 0.29, "slope_of_the_layer's_initial_state_shifts_along_z_in_PBEsol_eV_per_nm": -0.1, "part of the line that is screening by the other layers, in the continuum model, eV": 0.04}, {"line": "O 1s", "layer": "amorphous SiO₂", "inner_atoms": 37, "of_which_a_hole_counts_in_the_mean": 3, "shift_eV": {"HSE06": 1.6, "r²SCAN": 1.64, "PBEsol": 1.53}, "O 1s binding energy from the valence edge of amorphous InGaZnO₄, eV": {"HSE06": 529.41, "r²SCAN": 530.29, "PBEsol": 530.57}, "standard_deviation_of_their_initial_state_shifts_in_PBEsol_eV": 0.22, "slope_of_the_layer's_initial_state_shifts_along_z_in_PBEsol_eV_per_nm": 0.53, "part of the line that is screening by the other layers, in the continuum model, eV": -0.09}], "the_same_atoms_in_the_clean_stack": [{"atom": "O211", "place": "0.4 Å into the amorphous InGaZnO₄ from interface 2", "bonds_angstrom": {"Si156": 1.568, "Zn43": 1.852}, "bond_angles_degrees": [134], "iao_charge": -1.09, "O 1s shift, eV": {"HSE06": 0.01, "r²SCAN": 0.04, "PBEsol": -0.03}, "parts_of_PBEsol's_shift_eV": {"initial_state": -1.1, "final_state": 1.07}}, {"atom": "Zn43", "place": "0.6 Å into the amorphous InGaZnO₄ from interface 2", "bonds_angstrom": {"O211": 1.852, "O138": 1.913, "O134": 1.928, "O87": 2.151}, "iao_charge": 1.53, "Zn 2p shift, eV": {"HSE06": -0.13, "r²SCAN": -0.14, "PBEsol": -0.09}, "parts_of_PBEsol's_shift_eV": {"initial_state": -0.3, "final_state": 0.21}}], "with_the_defect": [{"charge": "+1", "net_spin_moment_mu_B": 0, "Fermi levels at which our DFT code's HSE06 has it lowest of the charges that stayed at the defect, in eV over the valence edge of amorphous InGaZnO₄ where that layer comes nearest, in a gap of 2.62 eV": [0.0, 2.62], "place": "0.6 Å into the amorphous SiO₂ from interface 2", "new_bonds_angstrom": {"O211–H246": 0.97}, "broken_bonds_angstrom": {"Ga6–O81": 2.78}, "atoms_with_a_hole": [{"atom": "O211", "which": "bonded to the added H", "place": "at interface 2", "bonds_angstrom": {"H246": 0.971, "Si156": 1.669, "Zn43": 2.047}, "bond_angles_degrees": [107, 119, 130], "iao_charge": -0.89, "O 1s shift, eV": {"HSE06": 3.69, "r²SCAN": 3.64, "PBEsol": 3.36}, "parts_of_PBEsol's_shift_eV": {"initial_state": 1.65, "final_state": 1.71}, "change_eV": {"HSE06": 3.68, "r²SCAN": 3.6, "PBEsol": 3.39}, "parts_of_PBEsol's_change_eV": {"initial_state": 2.75, "final_state": 0.64}, "size_check_eV": 0.04}, {"atom": "Zn43", "which": "2.5 Å from the defect's centre", "place": "0.6 Å into the amorphous InGaZnO₄ from interface 2", "bonds_angstrom": {"O134": 1.88, "O138": 1.896, "O211": 2.047, "O87": 2.047}, "iao_charge": 1.53, "Zn 2p shift, eV": {"HSE06": 1.02, "r²SCAN": 0.96, "PBEsol": 0.92}, "parts_of_PBEsol's_shift_eV": {"initial_state": 0.67, "final_state": 0.25}, "change_eV": {"HSE06": 1.15, "r²SCAN": 1.1, "PBEsol": 1.02}, "parts_of_PBEsol's_change_eV": {"initial_state": 0.97, "final_state": 0.05}, "size_check_eV": 0.03}], "near_atoms_angstrom": {"H246": [0.0, 0.0, 0.0], "O211": [-0.72, -0.29, 0.58], "O99": [1.22, 1.42, -0.77], "Si156": [-1.25, -1.87, 0.51], "Zn43": [-1.73, 1.39, 1.18], "O138": [-1.31, 2.32, -0.42], "O195": [-0.71, -2.59, -0.83], "Si154": [0.14, 2.58, -1.14], "Si152": [2.81, 1.44, -0.31], "O81": [-0.72, -2.65, 1.78], "O213": [2.73, -1.5, 1.37], "O185": [-2.89, -1.77, 0.47], "O222": [2.84, 1.55, 1.3], "O118": [3.47, -0.02, -0.7], "Si141": [-0.98, -2.49, -2.43], "O216": [-2.08, -1.35, -2.66], "O93": [-0.22, 2.52, -2.72]}, "PBEsol's initial-state changes of the near atoms' lines, with no hole, eV": {"O211 1s": 2.75, "O99 1s": 0.89, "Si156 2p": 0.88, "Zn43 2p": 0.97, "O138 1s": 0.5, "O195 1s": 0.69, "Si154 2p": 0.54, "Si152 2p": 0.48, "O81 1s": -0.07, "O213 1s": 0.48, "O185 1s": 0.37, "O222 1s": 0.31, "O118 1s": 0.4, "Si141 2p": 0.45, "O216 1s": 0.42, "O93 1s": 0.5}}], "agreement_of_the_functionals_on_the_changes": {"margin": 0.1, "all methods": {"on_each_atom's_sign": {"agree": 2, "disagree": 0}, "on_each_pair's_order": {"agree": 1, "disagree": 0}}, "r²SCAN against HSE06": {"on_each_atom's_sign": {"agree": 2, "disagree": 0}, "on_each_pair's_order": {"agree": 1, "disagree": 0}, "mean_difference": -0.065, "mean_absolute_difference_as_percent_of_the_mean_size": 2.7, "mean_absolute_difference_in_changes_between_atoms_as_percent_of_their_mean_size": 1.2}, "PBEsol against HSE06": {"on_each_atom's_sign": {"agree": 2, "disagree": 0}, "on_each_pair's_order": {"agree": 1, "disagree": 0}, "mean_difference": -0.21, "mean_absolute_difference_as_percent_of_the_mean_size": 8.7, "mean_absolute_difference_in_changes_between_atoms_as_percent_of_their_mean_size": 6.3}}, "median minutes for one hole on 32 CPUs, with each functional starting from the last one's orbitals": {"PBEsol": 6.5, "r²SCAN": 7.2, "HSE06": 65.0}, "run_times": ["single points of the ground state in VASP, in PBEsol, then r²SCAN, then HSE06, 2 runs (245 to 246 atoms): 4,680 to 4,713 s each on 32 vCPUs (AMD EPYC, Intel Xeon).", "single points with a core hole in VASP, in PBEsol, then r²SCAN, then HSE06, 13 runs (245 to 246 atoms): 2,854 to 8,041 s each on 32 vCPUs (AMD EPYC, Intel Xeon)."]}